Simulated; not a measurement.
{"formula": "BaNb2O3(PO4)2", "space_group": "R-3c", "property": "orbital make-up of the electronic states", "method": {"name": "r²SCAN, with Löwdin's projections of the states", "program": "our DFT code", "known_error": "In our tests on 61 crystals, our DFT code and VASP agreed within 0.05 eV on a centre and 1 point on a share nine times in ten, but another choice of orbitals often changes a share by 10 to 60% of itself, and typically moves a centre by 0.1 eV, or by 0.3 for an early metal's d and 0.7 for a metal's p."}, "notes": ["Our DFT code projects the states on free atoms' orbitals, made orthogonal by Löwdin's method, and our own script averages over energy, so counts and shares are approximate.", "A shell's centre is the mean energy of the middle 80% of its filled states, over all its element's atoms, and its marks are the means around their 10% and 90% points. Its count includes its share of the bonds, so a formally empty shell has one too.", "What a shell has below the lowest energy that is counted, as in the 2s bands of N, O and F, is left out, so its count can be short.", "Energies are from the valence-band top, and states are counted down to −12 eV, or −17 for Ba 5p. A shell may have gaps between its marks, so its centre is a mean and needn't be a level. Weight in a distant band can pull a mark far out, and the centre too.", "The shares of the highest filled and the lowest empty state are means over any states that are degenerate with them. Those within 0.3 eV can differ, since a flatter band nearby can outweigh that state.", "The rest of the states lies in shells that aren't named, such as most elements' outer s, or in no orbital, as between the atoms. Most metals' empty p shells aren't projected on, so their neighbours' counts and shares take in part of that weight.", "The empty d shell of Ba is projected on for the shares, and not for the counts.", "The d shell of Ba is wide enough to take in part of the neighbours' states, so its weight in the filled states can be too high.", "These states are calculated without spin–orbit coupling, which would split Ba 5p.", "The remaining notes are on the crystal's structure and ground state.", "In a wide-gap oxide of Ti, V, Nb, Ta, Mo or W, the gap in r²SCAN is typically 0 to 15% below the measured edge of absorption, by our tests."], "structure": {"cell": {"a": 5.089, "c": 59.069}, "sites": [["Ba", "6b", 0, 0, 0], ["Nb", "12c", 0, 0, 0.0656], ["P", "12c", 0, 0, 0.2009], ["O", "12c", 0, 0, 0.1754], ["O", "18e", 0.3856, 0, 0.25], ["O", "36f", 0.0138, 0.4339, 0.3765]], "relaxed_in": "r²SCAN", "starting_structure": "a calculated one from the Materials Cloud three-dimensional crystals database, as copied in the data set Massive Atomic Diversity"}, "values": {"filled_shells": {"Ba 5p": {"electrons_per_atom": 6.0, "centre_eV": -10.15, "lower_mark_eV": -10.3, "upper_mark_eV": -9.6}, "Nb 4d": {"electrons_per_atom": 2.5, "centre_eV": -4.03, "lower_mark_eV": -6.6, "upper_mark_eV": -1.9}, "P 3p": {"electrons_per_atom": 1.0, "centre_eV": -4.88, "lower_mark_eV": -6.2, "upper_mark_eV": -2.2}, "O 2p": {"electrons_per_atom": 5.0, "centre_eV": -2.54, "lower_mark_eV": -6.0, "upper_mark_eV": -0.5}}, "shares_within_0.3_eV_of_the_valence_band_top_percent": {"O 2p": 96, "Ba 5d": 1, "Nb 4d": 1, "P 3p": 1, "the rest": 2}, "shares_within_0.3_eV_of_the_conduction_band_bottom_percent": {"Nb 4d": 83, "O 2p": 12, "P 3p": 1, "the rest": 4}, "shares_of_the_highest_filled_state_percent": {"O 2p": 97, "Nb 4d": 1, "P 3p": 1, "the rest": 2}, "shares_of_the_lowest_empty_state_percent": {"Nb 4d": 83, "O 2p": 10, "P 3p": 2, "the rest": 5}}, "ground_state": {"method": "r²SCAN", "program": "our DFT code", "energy_above_hull_meV_per_atom": 0, "magnetic_order": "none"}, "notes_on_the_results": {"notes": ["The highest energy at which Ba 5p holds most of the states is −10.07 eV, and the next band begins 1.90 eV above that."]}, "run_times": {"this_property": ["Our DFT code, r²SCAN single point with density of states, 2 runs (32 atoms, 6×6×6 k-mesh, 13×13×13 k-mesh for the density of states): 79 to 95 s each on 16 vCPUs (AMD EPYC).", "Of these, the runs added for the analysis of the shells (methods run: r²SCAN) used 21 vCPU-minutes.", "Of these, the runs added for the analysis of the band edges (methods run: r²SCAN) used 25 vCPU-minutes.", "A calculation may also rest on runs that weren't added for it."]}}